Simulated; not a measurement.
{"formula": "Fr2LaAgBr6", "space_group": "Fm-3m", "property": "electric field gradients and quadrupole couplings", "method": {"name": "r²SCAN+rVV10", "program": "dft", "known_error": "In our tests on 74 crystals, 83 quadrupole couplings of various elements lay typically 10% from the measured ones, and within 25% four times in five, though small ones can be far off."}, "notes": ["The gradients are for atoms at rest. Vzz is the tensor's principal value of largest size. A coupling is the size of eQVzz/h, for the isotope's tabulated quadrupole moment Q (Stone, IAEA, INDC(NDS)-0833, 2021).", "The values leave out spin–orbit coupling.", "The remaining notes are on the crystal's structure and ground state.", "Nearly all the compounds of Fr from which the hull is built are copies of like elements' compounds, so a missing competing phase is likelier than usual.", "r²SCAN+rVV10 puts Cu's and Ag's filled d levels too high, so such a compound's gap is typically 1 to 2 eV too narrow, and can close.", "With spin–orbit coupling a gap in r²SCAN+rVV10 is usually too narrow, so it needn't be nearer the real one than the gap without."], "structure": {"cell": {"a": 11.434}, "sites": [["Fr", "8c", 0.25, 0.25, 0.25], ["Ag", "4a", 0, 0, 0], ["La", "4b", 0.5, 0.5, 0.5], ["Br", "24e", 0.246, 0, 0]], "relaxed_in": "r²SCAN+rVV10", "starting_structure": "a guess, made by putting other elements into another crystal's structure, with its cell estimated from like compounds, by learned potentials and a fit to DFT's volumes"}, "values": {"sites": {"Fr": {"Vzz_1e21_V_per_m2": 0.0}, "Ag": {"Vzz_1e21_V_per_m2": 0.0}, "La": {"Vzz_1e21_V_per_m2": 0.0}, "Br": {"Vzz_1e21_V_per_m2": 9.59, "asymmetry": 0.0, "Vzz_axis": "along ⟨100⟩ (along its bonds to Ag and La)", "isotope": "79Br", "quadrupole_coupling_size_MHz": 71.5, "highest_NQR_line_MHz": 35.8}}}, "ground_state": {"method": "r²SCAN+rVV10", "program": "dft", "energy_above_hull_meV_per_atom": 11, "magnetic_order": "none"}, "notes_on_the_results": {"notes": ["Among the atoms of Br, Vzz lies along 3 different directions.", "By Löwdin's projections, Br's p orbital along the axis of Vzz holds 1.76 electrons, and the two across it 1.89 each on average. These counts move charge from anions to cations, so they compare only between sites with like neighbours, and to about 0.03 electron. In our tests an imbalance of under 0.2 electron followed the gradient poorly."]}, "run_times": {"this_property": ["r²SCAN+rVV10 single point with electric field gradients (10 atoms, 5×5×5 k-mesh): 30 s on 4 vCPUs (Intel Xeon).", "r²SCAN+rVV10 single point (10 atoms, 5×5×5 k-mesh): 35 s on 4 vCPUs (Intel Xeon).", "Together these used 4.3 vCPU-minutes."]}}